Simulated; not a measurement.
{"formula": "LaNbO4", "space_group": "C2/c", "property": "point defect", "of": {"defect": "Cr on Nb's site"}, "method": {"name": "r²SCAN supercell at one k-point, searched from several starting structures in PBEsol, relaxed in VASP, given its energies by single points in our DFT code, corrected for its size, and set against HSE06's band edges", "program": "VASP 6.6.1 for the supercells' structures, with our DFT code for their energies, our DFT code for the band edges and the permittivity, and pydefect 0.10.1 for the correction", "known_error": "Twenty-nine levels of Ti to Cu, nearly all in tetrahedral semiconductors, were 0.2 eV from measured ones on average, but both in gaps of over 3.5 eV were 0.8 too high; formation energies were 0.5 eV off for Schottky and Frenkel pairs, nearly all in halides, and a like calculation of neutral oxygen vacancies was 0.8 eV off. All those tests but the oxygen vacancies' had VASP's energies for the supercells, and not our DFT code's. The cells weren't relaxed again in our DFT code, which would usually change the energies only slightly. A capture's relaxation and emission peak are more sensitive to that."}, "notes": ["Charges from +1 to −3 were calculated, in a supercell of 60 atoms whose images lie 10.3 Å apart. There, at one mean-value k-point, away from Γ, VASP relaxed 29 defect structures with PBEsol, and then, with r²SCAN, the best at each charge that the defect held. A relaxation stops, often at its first step in the second functional, once it is predicted to gain under 4 meV more in the first or 8 meV in the second, and that gain is counted. One that runs out of steps may have up to 50 meV left. The size correction (after Kumagai and Oba) uses a static permittivity of 14 to 41 by axis.", "The remaining notes are on the crystal's structure and ground state.", "In a wide-gap oxide of Ti, V, Nb, Ta, Mo or W, the gap in r²SCAN is typically 0 to 15% below the measured edge of absorption, by our tests."], "caution": "Some of these results are doubtful; see the notes after them.", "structure": {"cell": {"a": 7.401, "b": 11.563, "c": 5.241, "beta": 131.53}, "sites": [["La", "4e", 0, 0.1287, 0.25], ["Nb", "4e", 0, 0.6069, 0.25], ["O", "8f", 0.1497, 0.2949, 0.6602], ["O", "8f", 0.2386, 0.4665, 0.179]], "relaxed_in": "r²SCAN", "starting_structure": "a measured one from the Crystallography Open Database"}, "values": {"host_band_gap_eV": 5.37, "stable_charges": [1, 0, -1, -2], "transition_levels": [{"charges": "+1/0", "above_valence_band_eV": 2.53, "below_conduction_band_eV": 2.84}, {"charges": "0/-1", "above_valence_band_eV": 2.97, "below_conduction_band_eV": 2.39}, {"charges": "-1/-2", "above_valence_band_eV": 4.14, "below_conduction_band_eV": 1.23}], "formation_energy_with_fermi_level_at_valence_band_top_eV": {"+1": -2.15, "0": 0.37, "-1": 3.35, "-2": 7.49, "-3": 13.0}, "formation_energy_with_fermi_level_in_mid_gap_eV": 0.37, "growth_for_these_energies": {"favours_the_defect": "most", "chemical_potentials_from_elements_at_0_K_eV": {"Cr": -4.44, "Nb": -7.96}, "in_equilibrium_with": ["O₂ gas at 1000 K and 1 bar", "solid LaCrO₃ from the Materials Project"]}, "unpaired_electrons": {"+1": 0, "0": 1, "-1": 2, "-2": 3}, "capture_of_a_carrier": {"charge_before": 1, "captures": "electron", "zero_phonon_line_eV": 2.84, "relaxation_energy_eV": null, "mean_phonon_energy_meV": null, "huang_rhys_factor": null, "classical_barrier_to_nonradiative_capture_eV": null, "emission_peak_if_radiative_eV": null, "emission_width_at_300_K_eV": null}}, "ground_state": {"method": "r²SCAN", "program": "our DFT code", "energy_above_hull_meV_per_atom": 0, "magnetic_order": "none"}, "notes_on_the_results": {"notes": ["Aligned by the mean electrostatic potential, HSE06's valence-band top lies 0.69 eV below r²SCAN's, and its conduction-band bottom 0.39 eV above r²SCAN's, whose gap is 4.29 eV with the supercell's settings. Unless it is said below, a deep level stays put while those edges move, so its depth changes by that edge's shift.", "The formation energies and levels are from single points in our DFT code with r²SCAN, at the same k-point, on the structures that VASP relaxed: the perfect cell's and the defect's at charges of +1, 0, −1, −2 and −3. The elements' energies are our DFT code's too, as the chemical potentials are. The structures, the spins, the orbitals that decide which states count and the relaxation that follows a capture are VASP's. So are r²SCAN's own gap and band edges above, and the energy by which the perfect crystal traps a carrier, which therefore compares only roughly with the energies here.", "At a charge of +1, it has 4 O at 1.66 Å, where Nb had 4 O at 1.85 to 1.91 Å. At a charge of 0, with one unpaired electron and 95% of the atoms' spin on one Cr, it has 4 O at 1.71 to 1.73 Å, where Nb had 4 O at 1.85 to 1.91 Å. At a charge of −1, with two unpaired electrons and 96% of the atoms' spin on one Cr, it has 4 O at 1.78 to 1.82 Å, where Nb had 4 O at 1.85 to 1.91 Å. At a charge of −2, with three unpaired electrons and 95% of the atoms' spin on one Cr, it has 4 O at 1.87 to 1.98 Å, where Nb had 4 O at 1.85 to 1.91 Å.", "At a charge of +1 the defect can capture an electron from the conduction-band bottom, which frees 2.84 eV. The energy that the atoms then give to phonons is too sensitive to the small forces that were left on the initial structure, so it isn't given, and nor is what follows from it. Any error in HSE06's gap passes into these energies. Transitions within Cr's own d or f shells weren't calculated. The electron is taken from its band's edge, though by this method it first traps itself in this crystal, by 0.70 eV, which would lower the zero-phonon line by as much.", "At a charge of −1 at least one starting structure didn't settle, or rearranged the whole cell, and is left out. Where Cr has a partly filled d or f shell, its levels are less sure, since r²SCAN misplaces such a shell.", "O₂ is taken as no richer than at 1000 K and 1 bar, and all else is at 0 K. With the Fermi level less than 2.15 eV above the valence-band top, or less than 2.02 eV below the conduction-band bottom, its energy is below zero, so it would form until it had pushed the Fermi level back.", "At a charge of −3, where it isn't stable, the last carriers may be the band's own, which only so small a cell holds near the defect. Only the nearest neighbours are listed, so longer bonds may be left out. In such a compound of Nb, HSE06's gap may be too wide as well as too narrow, and the levels' depths err with it. The edges' error also passes into the formation energies of charged states, and of those with a shallow or localised carrier."]}, "run_times": {"this_property": ["Our DFT code, r²SCAN single point, 7 runs: from 9 s (12 atoms, 60 k-points) to 88 s (60 atoms, 1 k-point, spin-polarised) on 4 vCPUs, summing to 5.7 min.", "Our DFT code, HSE06 single point with band energies (12 atoms, 32 k-points, bands at 6 k-points): 83 s on 16 vCPUs (AMD EPYC).", "Our DFT code, r²SCAN single point with band energies (12 atoms, 128 k-points, bands at 4 k-points): 12 s on 4 vCPUs (AMD EPYC).", "Our DFT code, r²SCAN DFPT Γ-point phonons, permittivity and Born charges with their ground state (12 atoms, 60 k-points, further k-points of its own for the field's response): 13 s on 16 vCPUs (AMD EPYC).", "Our DFT code, r²SCAN DFPT Γ-point phonons with their ground state (12 atoms, 224 k-points): 48 s on 16 vCPUs (Intel Xeon).", "pydefect, finite-size charge corrections, 25 runs: 2 to 3 s each on 4 vCPUs, summing to 62 s.", "Its runs, timed or not, include those on the perfect crystal, and any on an element, but not those behind its hull of competing phases."]}}